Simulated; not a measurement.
{"formula": "NaAgS2O3·H2O", "space_group": "Pc", "property": "elastic stiffness", "method": {"name": "r²SCAN, from the stresses under strains of about 1% with the atoms relaxed, at 0 K", "program": "dft", "known_error": "In our tests of r²SCAN on semiconductors and insulators without moments, the bulk modulus was typically 6% from the measured one (167 crystals), and the shear modulus 4%, mostly too high (57)."}, "notes": ["The constants are the independent ones, in Voigt's notation, with x along a and y in the plane of a and b.", "The first three moduli are a polycrystal's, as Hill's means of Reuss's and Voigt's bounds, and they give the sound speeds and the Debye temperature. The hydrostatic bulk modulus is a single crystal's, in the limit of zero pressure. The minimum conductivity is Cahill's estimate of what vibrations alone would carry in the same solid fully disordered, at high temperature, and isn't the crystal's.", "An elastically stable crystal can still have unstable vibrations.", "The remaining notes are on the crystal's structure and ground state.", "r²SCAN puts Cu's and Ag's filled d levels too high, so such a compound's gap is typically 0.8 to 1.5 eV too narrow, and can close."], "structure": {"cell": {"a": 7.712, "b": 9.174, "c": 7.729, "beta": 96.8}, "sites": [["Na", "2a", 0, 0.0117, 0], ["Na", "2a", 0.4916, 0.0572, 0.5101], ["Ag", "2a", 0.0295, 0.4344, 0.0439], ["Ag", "2a", 0.5363, 0.4487, 0.8248], ["H", "2a", 0.1489, 0.2062, 0.2972], ["H", "2a", 0.2853, 0.1993, 0.1678], ["H", "2a", 0.6766, 0.176, 0.821], ["H", "2a", 0.7792, 0.2215, 0.6736], ["S", "2a", 0.2005, 0.2, 0.7333], ["S", "2a", 0.2117, 0.4203, 0.7925], ["S", "2a", 0.7052, 0.2003, 0.1974], ["S", "2a", 0.7211, 0.4164, 0.1219], ["O", "2a", 0.0217, 0.1506, 0.7517], ["O", "2a", 0.1605, 0.1929, 0.1747], ["O", "2a", 0.236, 0.1812, 0.5515], ["O", "2a", 0.3302, 0.1265, 0.8559], ["O", "2a", 0.5286, 0.1737, 0.2442], ["O", "2a", 0.6605, 0.2109, 0.7011], ["O", "2a", 0.7344, 0.1113, 0.0438], ["O", "2a", 0.8394, 0.1762, 0.3438]], "relaxed_in": "r²SCAN", "starting_structure": "a calculated one from the Materials Project"}, "values": {"bulk_modulus_GPa": 33.7, "shear_modulus_GPa": 11.7, "young_modulus_GPa": 31.4, "poisson_ratio": 0.34, "elastically_stable": true, "elastic_constants_GPa": {"C11": 63.8, "C12": 26.1, "C13": 33.5, "C22": 39.9, "C23": 23.6, "C33": 44.1, "C44": 14.9, "C55": 13.3, "C66": 10.9, "C15": -4.6, "C25": 0.7, "C35": 1.6, "C46": -0.2}, "density_g_per_cm3": 3.19, "hydrostatic_bulk_modulus_GPa": 32.4, "bulk_modulus_bounds_GPa": [32.4, 34.9], "shear_modulus_bounds_GPa": [11.2, 12.1], "universal_anisotropy_index": 0.49, "bulk_over_shear_modulus": 2.88, "young_moduli_along_x_y_z_GPa": [33.4, 25.4, 22.4], "linear_compressibilities_along_x_y_z_per_TPa": [2.59, 16.3, 12.1], "longitudinal_sound_speed_km_per_s": 3.93, "transverse_sound_speed_km_per_s": 1.91, "mean_sound_speed_km_per_s": 2.15, "debye_temperature_K": 268, "minimum_lattice_thermal_conductivity_W_per_m_K": 0.76}, "ground_state": {"method": "r²SCAN", "program": "dft", "energy_above_hull_meV_per_atom": 47, "magnetic_order": "none"}, "run_times": {"this_property": ["r²SCAN relaxation in a fixed cell for the elastic constants, 9 runs (40 atoms, 36 k-points): from 38 s (4 steps) to 3.0 min (7 steps) on 16 vCPUs (Intel Xeon), summing to 16 min."]}}